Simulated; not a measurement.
{"series": "interstitial H beside site 153 in a stack of SiO₂ on relaxed Si₀.₅Ge₀.₅(001), and in stacks of the same bonding, by the channel's share of Ge", "what_changes": "the channel's share of Ge", "about": "These values are gathered from the members' own records, and the series may have further members that aren't given here. A pair of members is compared in the methods that have both. The methods disagree on it if two put it in opposite orders, each by more than any stated margin, and it's otherwise too close to tell if one is within that margin. Signs are counted likewise. A percentage is null where the mean size is within the margin. Agreement between methods doesn't show that they're right.", "quantities": [{"quantity": "the formation energy of charge −1, in eV, with atoms exchanged with their elements and the Fermi level at the valence edge that each member names", "methods_and_checks": [{"for": ["25%: interstitial H, 5.1 Å into the amorphous SiO₂ from interface 1, relaxed Si₀.₇₅Ge₀.₂₅(001) under SiO₂ (started beside O153), from the valence edge of Si₀.₇₅Ge₀.₂₅"], "about": "Plane-wave PAW DFT, with waves that fade out about a cutoff of 510 eV and end at 561, the one k-point (¼, ¼, ¼) and 0.01 eV of Gaussian smearing. The meta-GGA r²SCAN and the screened hybrid HSE06 each relaxed all the atoms, at a fixed lattice. Each cell is a periodic stack of 200 to 350 atoms or so, and a charge's images are corrected for in a model of layered dielectrics. Each charge has the lowest form that a search found near that site with the charge kept at the defect. Where a level lies outside the stack's gap, one of its charges is only metastable, and may lie several eV over a form that gives its carrier to the bands. A layer's band edges are calculated apart, in the same functional on a k-mesh, and lined up by the potential at its inner atoms. They are the bulk material's, and lack a thin layer's confinement, though a monolayer's are those of the lone sheet. A crystal's have r²SCAN's shift from spin–orbit coupling, which nothing else has, and a glass's lie in the tails of its bands. Against 10 measured levels of dangling bonds at Si and SiC under SiO₂, HSE06 was 0.58 eV off on average (28% of the gap). That failed our check, as it did no better between like cases than predicting no change. On Si its +1/0 levels were on average 0.31 eV too low (28%), and its 0/−1 levels 0.13 eV too high (12%). On SiC those of a C adatom over a second-layer C, which may not be the measured centre, were 2.01 eV too high (62%). Against 46 measured levels of main-group defects in bulk crystals, placed in the middle of such stacks' channels, HSE06 gave a value for 43, and was 0.13 eV off on average (7% of the gap). That missed our marks, but beat predicting no change between like cases. Against 24 measured levels of transition metals placed likewise, HSE06 was 0.18 eV off on average (13% of the gap). That passed our check. Against 9 measured levels in insulators, which are less surely assigned, HSE06 gave a value for 7, and was 0.54 eV off on average (8% of the insulator's calculated gap), mostly too low. That missed our marks, but beat predicting no change between like cases. Against 36 measured valence offsets at insulators, HSE06 was 0.73 eV off on average (36% of their size), mostly too low. That missed our marks, but beat predicting no change between like cases. HSE06's isotropic hyperfine couplings were a median of 22% from 9 measured ones. That missed our marks, but beat predicting no change between like cases. On SiO₂ on relaxed Si₀.₇₅Ge₀.₂₅(001): The alloy's order has two planes of pure Si and two of half Ge in turn, which a trend with depth will follow."}, {"for": ["50%: interstitial H, 1.0 Å into the amorphous SiO₂ from interface 2, relaxed Si₀.₅Ge₀.₅(001) under SiO₂ (started beside O153), from the valence edge of Si₀.₅Ge₀.₅"], "about": "Plane-wave PAW DFT, with waves that fade out about a cutoff of 510 eV and end at 561, the one k-point (¼, ¼, ¼) and 0.01 eV of Gaussian smearing. The meta-GGA r²SCAN and the screened hybrid HSE06 each relaxed all the atoms, at a fixed lattice. Each cell is a periodic stack of 200 to 350 atoms or so, and a charge's images are corrected for in a model of layered dielectrics. Each charge has the lowest form that a search found near that site with the charge kept at the defect. Where a level lies outside the stack's gap, one of its charges is only metastable, and may lie several eV over a form that gives its carrier to the bands. A layer's band edges are calculated apart, in the same functional on a k-mesh, and lined up by the potential at its inner atoms. They are the bulk material's, and lack a thin layer's confinement, though a monolayer's are those of the lone sheet. A crystal's have r²SCAN's shift from spin–orbit coupling, which nothing else has, and a glass's lie in the tails of its bands. Against 10 measured levels of dangling bonds at Si and SiC under SiO₂, HSE06 was 0.58 eV off on average (28% of the gap). That failed our check, as it did no better between like cases than predicting no change. On Si its +1/0 levels were on average 0.31 eV too low (28%), and its 0/−1 levels 0.13 eV too high (12%). On SiC those of a C adatom over a second-layer C, which may not be the measured centre, were 2.01 eV too high (62%). Against 46 measured levels of main-group defects in bulk crystals, placed in the middle of such stacks' channels, HSE06 gave a value for 43, and was 0.13 eV off on average (7% of the gap). That missed our marks, but beat predicting no change between like cases. Against 24 measured levels of transition metals placed likewise, HSE06 was 0.18 eV off on average (13% of the gap). That passed our check. Against 9 measured levels in insulators, which are less surely assigned, HSE06 gave a value for 7, and was 0.54 eV off on average (8% of the insulator's calculated gap), mostly too low. That missed our marks, but beat predicting no change between like cases. Against 36 measured valence offsets at insulators, HSE06 was 0.73 eV off on average (36% of their size), mostly too low. That missed our marks, but beat predicting no change between like cases. HSE06's isotropic hyperfine couplings were a median of 22% from 9 measured ones. That missed our marks, but beat predicting no change between like cases."}, {"for": ["75%: interstitial H, 5.1 Å into the amorphous SiO₂ from interface 1, relaxed Si₀.₂₅Ge₀.₇₅(001) under SiO₂ (started beside O153), from the valence edge of Si₀.₂₅Ge₀.₇₅"], "about": "Plane-wave PAW DFT, with waves that fade out about a cutoff of 510 eV and end at 561, the one k-point (¼, ¼, ¼) and 0.01 eV of Gaussian smearing. The meta-GGA r²SCAN and the screened hybrid HSE06 each relaxed all the atoms, at a fixed lattice. Each cell is a periodic stack of 200 to 350 atoms or so, and a charge's images are corrected for in a model of layered dielectrics. Each charge has the lowest form that a search found near that site with the charge kept at the defect. Where a level lies outside the stack's gap, one of its charges is only metastable, and may lie several eV over a form that gives its carrier to the bands. A layer's band edges are calculated apart, in the same functional on a k-mesh, and lined up by the potential at its inner atoms. They are the bulk material's, and lack a thin layer's confinement, though a monolayer's are those of the lone sheet. A crystal's have r²SCAN's shift from spin–orbit coupling, which nothing else has, and a glass's lie in the tails of its bands. Against 10 measured levels of dangling bonds at Si and SiC under SiO₂, HSE06 was 0.58 eV off on average (28% of the gap). That failed our check, as it did no better between like cases than predicting no change. On Si its +1/0 levels were on average 0.31 eV too low (28%), and its 0/−1 levels 0.13 eV too high (12%). On SiC those of a C adatom over a second-layer C, which may not be the measured centre, were 2.01 eV too high (62%). Against 46 measured levels of main-group defects in bulk crystals, placed in the middle of such stacks' channels, HSE06 gave a value for 43, and was 0.13 eV off on average (7% of the gap). That missed our marks, but beat predicting no change between like cases. Against 24 measured levels of transition metals placed likewise, HSE06 was 0.18 eV off on average (13% of the gap). That passed our check. Against 9 measured levels in insulators, which are less surely assigned, HSE06 gave a value for 7, and was 0.54 eV off on average (8% of the insulator's calculated gap), mostly too low. That missed our marks, but beat predicting no change between like cases. Against 36 measured valence offsets at insulators, HSE06 was 0.73 eV off on average (36% of their size), mostly too low. That missed our marks, but beat predicting no change between like cases. HSE06's isotropic hyperfine couplings were a median of 22% from 9 measured ones. That missed our marks, but beat predicting no change between like cases. On SiO₂ on relaxed Si₀.₂₅Ge₀.₇₅(001): The alloy's order has two planes of pure Ge and two of half Ge in turn, which a trend with depth will follow."}], "members": [{"member": "25%: interstitial H, 5.1 Å into the amorphous SiO₂ from interface 1, relaxed Si₀.₇₅Ge₀.₂₅(001) under SiO₂ (started beside O153), from the valence edge of Si₀.₇₅Ge₀.₂₅", "HSE06": 2.26, "HISS": 2.53, "r²SCAN": 1.91}, {"member": "50%: interstitial H, 1.0 Å into the amorphous SiO₂ from interface 2, relaxed Si₀.₅Ge₀.₅(001) under SiO₂ (started beside O153), from the valence edge of Si₀.₅Ge₀.₅", "note": "In charge −1 the atoms ended in different forms in HSE06 and r²SCAN, so part of their difference is one of structure.", "HSE06": 2.02, "HISS": 2.39, "r²SCAN": 1.7}, {"member": "75%: interstitial H, 5.1 Å into the amorphous SiO₂ from interface 1, relaxed Si₀.₂₅Ge₀.₇₅(001) under SiO₂ (started beside O153), from the valence edge of Si₀.₂₅Ge₀.₇₅", "HSE06": 1.92, "HISS": 2.16, "r²SCAN": 1.6}], "agreement": {"margin": 0.05, "all methods": {"on_each_member's_sign": {"agree": 3, "disagree": 0}, "on_each_pair's_order": {"agree": 3, "disagree": 0}}, "HISS against HSE06": {"on_each_member's_sign": {"agree": 3, "disagree": 0}, "on_each_pair's_order": {"agree": 3, "disagree": 0}, "mean_difference": 0.293, "mean_absolute_difference_as_percent_of_the_mean_size": 14.2, "mean_absolute_difference_in_changes_between_members_as_percent_of_their_mean_size": 38.2}, "r²SCAN against HSE06": {"on_each_member's_sign": {"agree": 3, "disagree": 0}, "on_each_pair's_order": {"agree": 3, "disagree": 0}, "mean_difference": -0.33, "mean_absolute_difference_as_percent_of_the_mean_size": 16.0, "mean_absolute_difference_in_changes_between_members_as_percent_of_their_mean_size": 8.8}}}, {"quantity": "the formation energy of charge +1, in eV, with atoms exchanged with their elements and the Fermi level at the valence edge that each member names", "methods_and_checks": [{"for": ["25%: interstitial H, 5.5 Å into the amorphous SiO₂ from interface 1, relaxed Si₀.₇₅Ge₀.₂₅(001) under SiO₂ (started beside O153), from the valence edge of Si₀.₇₅Ge₀.₂₅"], "about": "Plane-wave PAW DFT, with waves that fade out about a cutoff of 510 eV and end at 561, the one k-point (¼, ¼, ¼) and 0.01 eV of Gaussian smearing. The meta-GGA r²SCAN and the screened hybrid HSE06 each relaxed all the atoms, at a fixed lattice. Each cell is a periodic stack of 200 to 350 atoms or so, and a charge's images are corrected for in a model of layered dielectrics. Each charge has the lowest form that a search found near that site with the charge kept at the defect. Where a level lies outside the stack's gap, one of its charges is only metastable, and may lie several eV over a form that gives its carrier to the bands. A layer's band edges are calculated apart, in the same functional on a k-mesh, and lined up by the potential at its inner atoms. They are the bulk material's, and lack a thin layer's confinement, though a monolayer's are those of the lone sheet. A crystal's have r²SCAN's shift from spin–orbit coupling, which nothing else has, and a glass's lie in the tails of its bands. Against 10 measured levels of dangling bonds at Si and SiC under SiO₂, HSE06 was 0.58 eV off on average (28% of the gap). That failed our check, as it did no better between like cases than predicting no change. On Si its +1/0 levels were on average 0.31 eV too low (28%), and its 0/−1 levels 0.13 eV too high (12%). On SiC those of a C adatom over a second-layer C, which may not be the measured centre, were 2.01 eV too high (62%). Against 46 measured levels of main-group defects in bulk crystals, placed in the middle of such stacks' channels, HSE06 gave a value for 43, and was 0.13 eV off on average (7% of the gap). That missed our marks, but beat predicting no change between like cases. Against 24 measured levels of transition metals placed likewise, HSE06 was 0.18 eV off on average (13% of the gap). That passed our check. Against 9 measured levels in insulators, which are less surely assigned, HSE06 gave a value for 7, and was 0.54 eV off on average (8% of the insulator's calculated gap), mostly too low. That missed our marks, but beat predicting no change between like cases. Against 36 measured valence offsets at insulators, HSE06 was 0.73 eV off on average (36% of their size), mostly too low. That missed our marks, but beat predicting no change between like cases. HSE06's isotropic hyperfine couplings were a median of 22% from 9 measured ones. That missed our marks, but beat predicting no change between like cases. On SiO₂ on relaxed Si₀.₇₅Ge₀.₂₅(001): The alloy's order has two planes of pure Si and two of half Ge in turn, which a trend with depth will follow."}, {"for": ["50%: interstitial H, 0.8 Å into the amorphous SiO₂ from interface 2, relaxed Si₀.₅Ge₀.₅(001) under SiO₂ (started beside O153), from the valence edge of Si₀.₅Ge₀.₅"], "about": "Plane-wave PAW DFT, with waves that fade out about a cutoff of 510 eV and end at 561, the one k-point (¼, ¼, ¼) and 0.01 eV of Gaussian smearing. The meta-GGA r²SCAN and the screened hybrid HSE06 each relaxed all the atoms, at a fixed lattice. Each cell is a periodic stack of 200 to 350 atoms or so, and a charge's images are corrected for in a model of layered dielectrics. Each charge has the lowest form that a search found near that site with the charge kept at the defect. Where a level lies outside the stack's gap, one of its charges is only metastable, and may lie several eV over a form that gives its carrier to the bands. A layer's band edges are calculated apart, in the same functional on a k-mesh, and lined up by the potential at its inner atoms. They are the bulk material's, and lack a thin layer's confinement, though a monolayer's are those of the lone sheet. A crystal's have r²SCAN's shift from spin–orbit coupling, which nothing else has, and a glass's lie in the tails of its bands. Against 10 measured levels of dangling bonds at Si and SiC under SiO₂, HSE06 was 0.58 eV off on average (28% of the gap). That failed our check, as it did no better between like cases than predicting no change. On Si its +1/0 levels were on average 0.31 eV too low (28%), and its 0/−1 levels 0.13 eV too high (12%). On SiC those of a C adatom over a second-layer C, which may not be the measured centre, were 2.01 eV too high (62%). Against 46 measured levels of main-group defects in bulk crystals, placed in the middle of such stacks' channels, HSE06 gave a value for 43, and was 0.13 eV off on average (7% of the gap). That missed our marks, but beat predicting no change between like cases. Against 24 measured levels of transition metals placed likewise, HSE06 was 0.18 eV off on average (13% of the gap). That passed our check. Against 9 measured levels in insulators, which are less surely assigned, HSE06 gave a value for 7, and was 0.54 eV off on average (8% of the insulator's calculated gap), mostly too low. That missed our marks, but beat predicting no change between like cases. Against 36 measured valence offsets at insulators, HSE06 was 0.73 eV off on average (36% of their size), mostly too low. That missed our marks, but beat predicting no change between like cases. HSE06's isotropic hyperfine couplings were a median of 22% from 9 measured ones. That missed our marks, but beat predicting no change between like cases."}, {"for": ["75%: interstitial H, 5.4 Å into the amorphous SiO₂ from interface 1, relaxed Si₀.₂₅Ge₀.₇₅(001) under SiO₂ (started beside O153), from the valence edge of Si₀.₂₅Ge₀.₇₅"], "about": "Plane-wave PAW DFT, with waves that fade out about a cutoff of 510 eV and end at 561, the one k-point (¼, ¼, ¼) and 0.01 eV of Gaussian smearing. The meta-GGA r²SCAN and the screened hybrid HSE06 each relaxed all the atoms, at a fixed lattice. Each cell is a periodic stack of 200 to 350 atoms or so, and a charge's images are corrected for in a model of layered dielectrics. Each charge has the lowest form that a search found near that site with the charge kept at the defect. Where a level lies outside the stack's gap, one of its charges is only metastable, and may lie several eV over a form that gives its carrier to the bands. A layer's band edges are calculated apart, in the same functional on a k-mesh, and lined up by the potential at its inner atoms. They are the bulk material's, and lack a thin layer's confinement, though a monolayer's are those of the lone sheet. A crystal's have r²SCAN's shift from spin–orbit coupling, which nothing else has, and a glass's lie in the tails of its bands. Against 10 measured levels of dangling bonds at Si and SiC under SiO₂, HSE06 was 0.58 eV off on average (28% of the gap). That failed our check, as it did no better between like cases than predicting no change. On Si its +1/0 levels were on average 0.31 eV too low (28%), and its 0/−1 levels 0.13 eV too high (12%). On SiC those of a C adatom over a second-layer C, which may not be the measured centre, were 2.01 eV too high (62%). Against 46 measured levels of main-group defects in bulk crystals, placed in the middle of such stacks' channels, HSE06 gave a value for 43, and was 0.13 eV off on average (7% of the gap). That missed our marks, but beat predicting no change between like cases. Against 24 measured levels of transition metals placed likewise, HSE06 was 0.18 eV off on average (13% of the gap). That passed our check. Against 9 measured levels in insulators, which are less surely assigned, HSE06 gave a value for 7, and was 0.54 eV off on average (8% of the insulator's calculated gap), mostly too low. That missed our marks, but beat predicting no change between like cases. Against 36 measured valence offsets at insulators, HSE06 was 0.73 eV off on average (36% of their size), mostly too low. That missed our marks, but beat predicting no change between like cases. HSE06's isotropic hyperfine couplings were a median of 22% from 9 measured ones. That missed our marks, but beat predicting no change between like cases. On SiO₂ on relaxed Si₀.₂₅Ge₀.₇₅(001): The alloy's order has two planes of pure Ge and two of half Ge in turn, which a trend with depth will follow."}], "members": [{"member": "25%: interstitial H, 5.5 Å into the amorphous SiO₂ from interface 1, relaxed Si₀.₇₅Ge₀.₂₅(001) under SiO₂ (started beside O153), from the valence edge of Si₀.₇₅Ge₀.₂₅", "HSE06": 1.23, "HISS": 1.08, "r²SCAN": 1.53}, {"member": "50%: interstitial H, 0.8 Å into the amorphous SiO₂ from interface 2, relaxed Si₀.₅Ge₀.₅(001) under SiO₂ (started beside O153), from the valence edge of Si₀.₅Ge₀.₅", "note": "In charge −1 the atoms ended in different forms in HSE06 and r²SCAN, so part of their difference is one of structure.", "HSE06": 0.87, "HISS": 0.75, "r²SCAN": 1.04}, {"member": "75%: interstitial H, 5.4 Å into the amorphous SiO₂ from interface 1, relaxed Si₀.₂₅Ge₀.₇₅(001) under SiO₂ (started beside O153), from the valence edge of Si₀.₂₅Ge₀.₇₅", "HSE06": 1.55, "HISS": 1.43, "r²SCAN": 1.82}], "agreement": {"margin": 0.05, "all methods": {"on_each_member's_sign": {"agree": 3, "disagree": 0}, "on_each_pair's_order": {"agree": 3, "disagree": 0}}, "HISS against HSE06": {"on_each_member's_sign": {"agree": 3, "disagree": 0}, "on_each_pair's_order": {"agree": 3, "disagree": 0}, "mean_difference": -0.13, "mean_absolute_difference_as_percent_of_the_mean_size": 10.7, "mean_absolute_difference_in_changes_between_members_as_percent_of_their_mean_size": 4.4}, "r²SCAN against HSE06": {"on_each_member's_sign": {"agree": 3, "disagree": 0}, "on_each_pair's_order": {"agree": 3, "disagree": 0}, "mean_difference": 0.247, "mean_absolute_difference_as_percent_of_the_mean_size": 20.3, "mean_absolute_difference_in_changes_between_members_as_percent_of_their_mean_size": 19.1}}}, {"quantity": "the formation energy of charge 0, in eV, with atoms exchanged with their elements", "methods_and_checks": [{"for": ["25%: interstitial H, 5.8 Å into the amorphous SiO₂ from interface 2, relaxed Si₀.₇₅Ge₀.₂₅(001) under SiO₂ (started beside O153), from the valence edge of Si₀.₇₅Ge₀.₂₅"], "about": "Plane-wave PAW DFT, with waves that fade out about a cutoff of 510 eV and end at 561, the one k-point (¼, ¼, ¼) and 0.01 eV of Gaussian smearing. The meta-GGA r²SCAN and the screened hybrid HSE06 each relaxed all the atoms, at a fixed lattice. Each cell is a periodic stack of 200 to 350 atoms or so, and a charge's images are corrected for in a model of layered dielectrics. Each charge has the lowest form that a search found near that site with the charge kept at the defect. Where a level lies outside the stack's gap, one of its charges is only metastable, and may lie several eV over a form that gives its carrier to the bands. A layer's band edges are calculated apart, in the same functional on a k-mesh, and lined up by the potential at its inner atoms. They are the bulk material's, and lack a thin layer's confinement, though a monolayer's are those of the lone sheet. A crystal's have r²SCAN's shift from spin–orbit coupling, which nothing else has, and a glass's lie in the tails of its bands. Against 10 measured levels of dangling bonds at Si and SiC under SiO₂, HSE06 was 0.58 eV off on average (28% of the gap). That failed our check, as it did no better between like cases than predicting no change. On Si its +1/0 levels were on average 0.31 eV too low (28%), and its 0/−1 levels 0.13 eV too high (12%). On SiC those of a C adatom over a second-layer C, which may not be the measured centre, were 2.01 eV too high (62%). Against 46 measured levels of main-group defects in bulk crystals, placed in the middle of such stacks' channels, HSE06 gave a value for 43, and was 0.13 eV off on average (7% of the gap). That missed our marks, but beat predicting no change between like cases. Against 24 measured levels of transition metals placed likewise, HSE06 was 0.18 eV off on average (13% of the gap). That passed our check. Against 9 measured levels in insulators, which are less surely assigned, HSE06 gave a value for 7, and was 0.54 eV off on average (8% of the insulator's calculated gap), mostly too low. That missed our marks, but beat predicting no change between like cases. Against 36 measured valence offsets at insulators, HSE06 was 0.73 eV off on average (36% of their size), mostly too low. That missed our marks, but beat predicting no change between like cases. HSE06's isotropic hyperfine couplings were a median of 22% from 9 measured ones. That missed our marks, but beat predicting no change between like cases. On SiO₂ on relaxed Si₀.₇₅Ge₀.₂₅(001): The alloy's order has two planes of pure Si and two of half Ge in turn, which a trend with depth will follow."}, {"for": ["50%: interstitial H, 1.0 Å into the amorphous SiO₂ from interface 2, relaxed Si₀.₅Ge₀.₅(001) under SiO₂ (started beside O153), from the valence edge of Si₀.₅Ge₀.₅"], "about": "Plane-wave PAW DFT, with waves that fade out about a cutoff of 510 eV and end at 561, the one k-point (¼, ¼, ¼) and 0.01 eV of Gaussian smearing. The meta-GGA r²SCAN and the screened hybrid HSE06 each relaxed all the atoms, at a fixed lattice. Each cell is a periodic stack of 200 to 350 atoms or so, and a charge's images are corrected for in a model of layered dielectrics. Each charge has the lowest form that a search found near that site with the charge kept at the defect. Where a level lies outside the stack's gap, one of its charges is only metastable, and may lie several eV over a form that gives its carrier to the bands. A layer's band edges are calculated apart, in the same functional on a k-mesh, and lined up by the potential at its inner atoms. They are the bulk material's, and lack a thin layer's confinement, though a monolayer's are those of the lone sheet. A crystal's have r²SCAN's shift from spin–orbit coupling, which nothing else has, and a glass's lie in the tails of its bands. Against 10 measured levels of dangling bonds at Si and SiC under SiO₂, HSE06 was 0.58 eV off on average (28% of the gap). That failed our check, as it did no better between like cases than predicting no change. On Si its +1/0 levels were on average 0.31 eV too low (28%), and its 0/−1 levels 0.13 eV too high (12%). On SiC those of a C adatom over a second-layer C, which may not be the measured centre, were 2.01 eV too high (62%). Against 46 measured levels of main-group defects in bulk crystals, placed in the middle of such stacks' channels, HSE06 gave a value for 43, and was 0.13 eV off on average (7% of the gap). That missed our marks, but beat predicting no change between like cases. Against 24 measured levels of transition metals placed likewise, HSE06 was 0.18 eV off on average (13% of the gap). That passed our check. Against 9 measured levels in insulators, which are less surely assigned, HSE06 gave a value for 7, and was 0.54 eV off on average (8% of the insulator's calculated gap), mostly too low. That missed our marks, but beat predicting no change between like cases. Against 36 measured valence offsets at insulators, HSE06 was 0.73 eV off on average (36% of their size), mostly too low. That missed our marks, but beat predicting no change between like cases. HSE06's isotropic hyperfine couplings were a median of 22% from 9 measured ones. That missed our marks, but beat predicting no change between like cases."}, {"for": ["75%: interstitial H, 5.7 Å into the amorphous SiO₂ from interface 2, relaxed Si₀.₂₅Ge₀.₇₅(001) under SiO₂ (started beside O153), from the valence edge of Si₀.₂₅Ge₀.₇₅"], "about": "Plane-wave PAW DFT, with waves that fade out about a cutoff of 510 eV and end at 561, the one k-point (¼, ¼, ¼) and 0.01 eV of Gaussian smearing. The meta-GGA r²SCAN and the screened hybrid HSE06 each relaxed all the atoms, at a fixed lattice. Each cell is a periodic stack of 200 to 350 atoms or so, and a charge's images are corrected for in a model of layered dielectrics. Each charge has the lowest form that a search found near that site with the charge kept at the defect. Where a level lies outside the stack's gap, one of its charges is only metastable, and may lie several eV over a form that gives its carrier to the bands. A layer's band edges are calculated apart, in the same functional on a k-mesh, and lined up by the potential at its inner atoms. They are the bulk material's, and lack a thin layer's confinement, though a monolayer's are those of the lone sheet. A crystal's have r²SCAN's shift from spin–orbit coupling, which nothing else has, and a glass's lie in the tails of its bands. Against 10 measured levels of dangling bonds at Si and SiC under SiO₂, HSE06 was 0.58 eV off on average (28% of the gap). That failed our check, as it did no better between like cases than predicting no change. On Si its +1/0 levels were on average 0.31 eV too low (28%), and its 0/−1 levels 0.13 eV too high (12%). On SiC those of a C adatom over a second-layer C, which may not be the measured centre, were 2.01 eV too high (62%). Against 46 measured levels of main-group defects in bulk crystals, placed in the middle of such stacks' channels, HSE06 gave a value for 43, and was 0.13 eV off on average (7% of the gap). That missed our marks, but beat predicting no change between like cases. Against 24 measured levels of transition metals placed likewise, HSE06 was 0.18 eV off on average (13% of the gap). That passed our check. Against 9 measured levels in insulators, which are less surely assigned, HSE06 gave a value for 7, and was 0.54 eV off on average (8% of the insulator's calculated gap), mostly too low. That missed our marks, but beat predicting no change between like cases. Against 36 measured valence offsets at insulators, HSE06 was 0.73 eV off on average (36% of their size), mostly too low. That missed our marks, but beat predicting no change between like cases. HSE06's isotropic hyperfine couplings were a median of 22% from 9 measured ones. That missed our marks, but beat predicting no change between like cases. On SiO₂ on relaxed Si₀.₂₅Ge₀.₇₅(001): The alloy's order has two planes of pure Ge and two of half Ge in turn, which a trend with depth will follow."}], "members": [{"member": "25%: interstitial H, 5.8 Å into the amorphous SiO₂ from interface 2, relaxed Si₀.₇₅Ge₀.₂₅(001) under SiO₂ (started beside O153), from the valence edge of Si₀.₇₅Ge₀.₂₅", "HSE06": 2.41, "HISS": 2.39, "r²SCAN": 2.33}, {"member": "50%: interstitial H, 1.0 Å into the amorphous SiO₂ from interface 2, relaxed Si₀.₅Ge₀.₅(001) under SiO₂ (started beside O153), from the valence edge of Si₀.₅Ge₀.₅", "note": "In charge −1 the atoms ended in different forms in HSE06 and r²SCAN, so part of their difference is one of structure.", "HSE06": 1.45, "HISS": 1.52, "r²SCAN": 1.38}, {"member": "75%: interstitial H, 5.7 Å into the amorphous SiO₂ from interface 2, relaxed Si₀.₂₅Ge₀.₇₅(001) under SiO₂ (started beside O153), from the valence edge of Si₀.₂₅Ge₀.₇₅", "HSE06": 2.39, "HISS": 2.36, "r²SCAN": 2.32}], "agreement": {"margin": 0.05, "all methods": {"on_each_member's_sign": {"agree": 3, "disagree": 0}, "on_each_pair's_order": {"agree": 2, "disagree": 0, "too_close_to_tell": 1}}, "HISS against HSE06": {"on_each_member's_sign": {"agree": 3, "disagree": 0}, "on_each_pair's_order": {"agree": 2, "disagree": 0, "too_close_to_tell": 1}, "mean_difference": 0.00667, "mean_absolute_difference_as_percent_of_the_mean_size": 1.9, "mean_absolute_difference_in_changes_between_members_as_percent_of_their_mean_size": 10.4}, "r²SCAN against HSE06": {"on_each_member's_sign": {"agree": 3, "disagree": 0}, "on_each_pair's_order": {"agree": 2, "disagree": 0, "too_close_to_tell": 1}, "mean_difference": -0.0733, "mean_absolute_difference_as_percent_of_the_mean_size": 3.5, "mean_absolute_difference_in_changes_between_members_as_percent_of_their_mean_size": 1.0}}}, {"quantity": "the level +1/0, in eV over the valence edge that each member names", "methods_and_checks": [{"for": ["25%: interstitial H, in charge +1, 5.5 Å into the amorphous SiO₂ from interface 1, relaxed Si₀.₇₅Ge₀.₂₅(001) under SiO₂; in charge 0, 5.8 Å into the amorphous SiO₂ from interface 2, relaxed Si₀.₇₅Ge₀.₂₅(001) under SiO₂ (started beside O153), from the valence edge of Si₀.₇₅Ge₀.₂₅"], "about": "Plane-wave PAW DFT, with waves that fade out about a cutoff of 510 eV and end at 561, the one k-point (¼, ¼, ¼) and 0.01 eV of Gaussian smearing. The meta-GGA r²SCAN and the screened hybrid HSE06 each relaxed all the atoms, at a fixed lattice. Each cell is a periodic stack of 200 to 350 atoms or so, and a charge's images are corrected for in a model of layered dielectrics. Each charge has the lowest form that a search found near that site with the charge kept at the defect. Where a level lies outside the stack's gap, one of its charges is only metastable, and may lie several eV over a form that gives its carrier to the bands. A layer's band edges are calculated apart, in the same functional on a k-mesh, and lined up by the potential at its inner atoms. They are the bulk material's, and lack a thin layer's confinement, though a monolayer's are those of the lone sheet. A crystal's have r²SCAN's shift from spin–orbit coupling, which nothing else has, and a glass's lie in the tails of its bands. Against 10 measured levels of dangling bonds at Si and SiC under SiO₂, HSE06 was 0.58 eV off on average (28% of the gap). That failed our check, as it did no better between like cases than predicting no change. On Si its +1/0 levels were on average 0.31 eV too low (28%), and its 0/−1 levels 0.13 eV too high (12%). On SiC those of a C adatom over a second-layer C, which may not be the measured centre, were 2.01 eV too high (62%). Against 46 measured levels of main-group defects in bulk crystals, placed in the middle of such stacks' channels, HSE06 gave a value for 43, and was 0.13 eV off on average (7% of the gap). That missed our marks, but beat predicting no change between like cases. Against 24 measured levels of transition metals placed likewise, HSE06 was 0.18 eV off on average (13% of the gap). That passed our check. Against 9 measured levels in insulators, which are less surely assigned, HSE06 gave a value for 7, and was 0.54 eV off on average (8% of the insulator's calculated gap), mostly too low. That missed our marks, but beat predicting no change between like cases. Against 36 measured valence offsets at insulators, HSE06 was 0.73 eV off on average (36% of their size), mostly too low. That missed our marks, but beat predicting no change between like cases. HSE06's isotropic hyperfine couplings were a median of 22% from 9 measured ones. That missed our marks, but beat predicting no change between like cases. On SiO₂ on relaxed Si₀.₇₅Ge₀.₂₅(001): The alloy's order has two planes of pure Si and two of half Ge in turn, which a trend with depth will follow."}, {"for": ["50%: interstitial H, in charge +1, 0.8 Å into the amorphous SiO₂ from interface 2, relaxed Si₀.₅Ge₀.₅(001) under SiO₂; in charge 0, 1.0 Å into the amorphous SiO₂ from interface 2, relaxed Si₀.₅Ge₀.₅(001) under SiO₂ (started beside O153), from the valence edge of Si₀.₅Ge₀.₅"], "about": "Plane-wave PAW DFT, with waves that fade out about a cutoff of 510 eV and end at 561, the one k-point (¼, ¼, ¼) and 0.01 eV of Gaussian smearing. The meta-GGA r²SCAN and the screened hybrid HSE06 each relaxed all the atoms, at a fixed lattice. Each cell is a periodic stack of 200 to 350 atoms or so, and a charge's images are corrected for in a model of layered dielectrics. Each charge has the lowest form that a search found near that site with the charge kept at the defect. Where a level lies outside the stack's gap, one of its charges is only metastable, and may lie several eV over a form that gives its carrier to the bands. A layer's band edges are calculated apart, in the same functional on a k-mesh, and lined up by the potential at its inner atoms. They are the bulk material's, and lack a thin layer's confinement, though a monolayer's are those of the lone sheet. A crystal's have r²SCAN's shift from spin–orbit coupling, which nothing else has, and a glass's lie in the tails of its bands. Against 10 measured levels of dangling bonds at Si and SiC under SiO₂, HSE06 was 0.58 eV off on average (28% of the gap). That failed our check, as it did no better between like cases than predicting no change. On Si its +1/0 levels were on average 0.31 eV too low (28%), and its 0/−1 levels 0.13 eV too high (12%). On SiC those of a C adatom over a second-layer C, which may not be the measured centre, were 2.01 eV too high (62%). Against 46 measured levels of main-group defects in bulk crystals, placed in the middle of such stacks' channels, HSE06 gave a value for 43, and was 0.13 eV off on average (7% of the gap). That missed our marks, but beat predicting no change between like cases. Against 24 measured levels of transition metals placed likewise, HSE06 was 0.18 eV off on average (13% of the gap). That passed our check. Against 9 measured levels in insulators, which are less surely assigned, HSE06 gave a value for 7, and was 0.54 eV off on average (8% of the insulator's calculated gap), mostly too low. That missed our marks, but beat predicting no change between like cases. Against 36 measured valence offsets at insulators, HSE06 was 0.73 eV off on average (36% of their size), mostly too low. That missed our marks, but beat predicting no change between like cases. HSE06's isotropic hyperfine couplings were a median of 22% from 9 measured ones. That missed our marks, but beat predicting no change between like cases."}, {"for": ["75%: interstitial H, in charge +1, 5.4 Å into the amorphous SiO₂ from interface 1, relaxed Si₀.₂₅Ge₀.₇₅(001) under SiO₂; in charge 0, 5.7 Å into the amorphous SiO₂ from interface 2, relaxed Si₀.₂₅Ge₀.₇₅(001) under SiO₂ (started beside O153), from the valence edge of Si₀.₂₅Ge₀.₇₅"], "about": "Plane-wave PAW DFT, with waves that fade out about a cutoff of 510 eV and end at 561, the one k-point (¼, ¼, ¼) and 0.01 eV of Gaussian smearing. The meta-GGA r²SCAN and the screened hybrid HSE06 each relaxed all the atoms, at a fixed lattice. Each cell is a periodic stack of 200 to 350 atoms or so, and a charge's images are corrected for in a model of layered dielectrics. Each charge has the lowest form that a search found near that site with the charge kept at the defect. Where a level lies outside the stack's gap, one of its charges is only metastable, and may lie several eV over a form that gives its carrier to the bands. A layer's band edges are calculated apart, in the same functional on a k-mesh, and lined up by the potential at its inner atoms. They are the bulk material's, and lack a thin layer's confinement, though a monolayer's are those of the lone sheet. A crystal's have r²SCAN's shift from spin–orbit coupling, which nothing else has, and a glass's lie in the tails of its bands. Against 10 measured levels of dangling bonds at Si and SiC under SiO₂, HSE06 was 0.58 eV off on average (28% of the gap). That failed our check, as it did no better between like cases than predicting no change. On Si its +1/0 levels were on average 0.31 eV too low (28%), and its 0/−1 levels 0.13 eV too high (12%). On SiC those of a C adatom over a second-layer C, which may not be the measured centre, were 2.01 eV too high (62%). Against 46 measured levels of main-group defects in bulk crystals, placed in the middle of such stacks' channels, HSE06 gave a value for 43, and was 0.13 eV off on average (7% of the gap). That missed our marks, but beat predicting no change between like cases. Against 24 measured levels of transition metals placed likewise, HSE06 was 0.18 eV off on average (13% of the gap). That passed our check. Against 9 measured levels in insulators, which are less surely assigned, HSE06 gave a value for 7, and was 0.54 eV off on average (8% of the insulator's calculated gap), mostly too low. That missed our marks, but beat predicting no change between like cases. Against 36 measured valence offsets at insulators, HSE06 was 0.73 eV off on average (36% of their size), mostly too low. That missed our marks, but beat predicting no change between like cases. HSE06's isotropic hyperfine couplings were a median of 22% from 9 measured ones. That missed our marks, but beat predicting no change between like cases. On SiO₂ on relaxed Si₀.₂₅Ge₀.₇₅(001): The alloy's order has two planes of pure Ge and two of half Ge in turn, which a trend with depth will follow."}], "members": [{"member": "25%: interstitial H, in charge +1, 5.5 Å into the amorphous SiO₂ from interface 1, relaxed Si₀.₇₅Ge₀.₂₅(001) under SiO₂; in charge 0, 5.8 Å into the amorphous SiO₂ from interface 2, relaxed Si₀.₇₅Ge₀.₂₅(001) under SiO₂ (started beside O153), from the valence edge of Si₀.₇₅Ge₀.₂₅", "note": "In HSE06 these two charges are never the lowest together.", "HSE06": 1.18, "HISS": 1.31, "TASK": 0.7, "r²SCAN": 0.8}, {"member": "50%: interstitial H, in charge +1, 0.8 Å into the amorphous SiO₂ from interface 2, relaxed Si₀.₅Ge₀.₅(001) under SiO₂; in charge 0, 1.0 Å into the amorphous SiO₂ from interface 2, relaxed Si₀.₅Ge₀.₅(001) under SiO₂ (started beside O153), from the valence edge of Si₀.₅Ge₀.₅", "note": "In HSE06 these two charges are never the lowest together. In charge −1 the atoms ended in different forms in HSE06 and r²SCAN, so part of their difference is one of structure.", "HSE06": 0.58, "HISS": 0.77, "TASK": 0.35, "r²SCAN": 0.33}, {"member": "75%: interstitial H, in charge +1, 5.4 Å into the amorphous SiO₂ from interface 1, relaxed Si₀.₂₅Ge₀.₇₅(001) under SiO₂; in charge 0, 5.7 Å into the amorphous SiO₂ from interface 2, relaxed Si₀.₂₅Ge₀.₇₅(001) under SiO₂ (started beside O153), from the valence edge of Si₀.₂₅Ge₀.₇₅", "note": "In HSE06 these two charges are never the lowest together.", "HSE06": 0.84, "HISS": 0.93, "TASK": 0.42, "r²SCAN": 0.49}], "agreement": {"margin": 0.05, "HISS against HSE06": {"on_each_member's_sign": {"agree": 3, "disagree": 0}, "on_each_pair's_order": {"agree": 3, "disagree": 0}, "mean_difference": 0.137, "mean_absolute_difference_as_percent_of_the_mean_size": 15.8, "mean_absolute_difference_in_changes_between_members_as_percent_of_their_mean_size": 16.7}, "TASK against HSE06": {"on_each_member's_sign": {"agree": 3, "disagree": 0}, "on_each_pair's_order": {"agree": 3, "disagree": 0}, "mean_difference": -0.377, "mean_absolute_difference_as_percent_of_the_mean_size": 43.5, "mean_absolute_difference_in_changes_between_members_as_percent_of_their_mean_size": 41.7}, "r²SCAN against HSE06": {"on_each_member's_sign": {"agree": 3, "disagree": 0}, "on_each_pair's_order": {"agree": 3, "disagree": 0}, "mean_difference": -0.327, "mean_absolute_difference_as_percent_of_the_mean_size": 37.7, "mean_absolute_difference_in_changes_between_members_as_percent_of_their_mean_size": 21.7}}}, {"quantity": "the level +1/−1, in eV over the valence edge that each member names", "methods_and_checks": [{"for": ["25%: interstitial H, in charge +1, 5.5 Å into the amorphous SiO₂ from interface 1, relaxed Si₀.₇₅Ge₀.₂₅(001) under SiO₂; in charge −1, 5.1 Å into the amorphous SiO₂ from interface 1, relaxed Si₀.₇₅Ge₀.₂₅(001) under SiO₂ (started beside O153), from the valence edge of Si₀.₇₅Ge₀.₂₅"], "about": "Plane-wave PAW DFT, with waves that fade out about a cutoff of 510 eV and end at 561, the one k-point (¼, ¼, ¼) and 0.01 eV of Gaussian smearing. The meta-GGA r²SCAN and the screened hybrid HSE06 each relaxed all the atoms, at a fixed lattice. Each cell is a periodic stack of 200 to 350 atoms or so, and a charge's images are corrected for in a model of layered dielectrics. Each charge has the lowest form that a search found near that site with the charge kept at the defect. Where a level lies outside the stack's gap, one of its charges is only metastable, and may lie several eV over a form that gives its carrier to the bands. A layer's band edges are calculated apart, in the same functional on a k-mesh, and lined up by the potential at its inner atoms. They are the bulk material's, and lack a thin layer's confinement, though a monolayer's are those of the lone sheet. A crystal's have r²SCAN's shift from spin–orbit coupling, which nothing else has, and a glass's lie in the tails of its bands. Against 10 measured levels of dangling bonds at Si and SiC under SiO₂, HSE06 was 0.58 eV off on average (28% of the gap). That failed our check, as it did no better between like cases than predicting no change. On Si its +1/0 levels were on average 0.31 eV too low (28%), and its 0/−1 levels 0.13 eV too high (12%). On SiC those of a C adatom over a second-layer C, which may not be the measured centre, were 2.01 eV too high (62%). Against 46 measured levels of main-group defects in bulk crystals, placed in the middle of such stacks' channels, HSE06 gave a value for 43, and was 0.13 eV off on average (7% of the gap). That missed our marks, but beat predicting no change between like cases. Against 24 measured levels of transition metals placed likewise, HSE06 was 0.18 eV off on average (13% of the gap). That passed our check. Against 9 measured levels in insulators, which are less surely assigned, HSE06 gave a value for 7, and was 0.54 eV off on average (8% of the insulator's calculated gap), mostly too low. That missed our marks, but beat predicting no change between like cases. Against 36 measured valence offsets at insulators, HSE06 was 0.73 eV off on average (36% of their size), mostly too low. That missed our marks, but beat predicting no change between like cases. HSE06's isotropic hyperfine couplings were a median of 22% from 9 measured ones. That missed our marks, but beat predicting no change between like cases. On SiO₂ on relaxed Si₀.₇₅Ge₀.₂₅(001): The alloy's order has two planes of pure Si and two of half Ge in turn, which a trend with depth will follow."}, {"for": ["50%: interstitial H, in charge +1, 0.8 Å into the amorphous SiO₂ from interface 2, relaxed Si₀.₅Ge₀.₅(001) under SiO₂; in charge −1, 1.0 Å into the amorphous SiO₂ from interface 2, relaxed Si₀.₅Ge₀.₅(001) under SiO₂ (started beside O153), from the valence edge of Si₀.₅Ge₀.₅"], "about": "Plane-wave PAW DFT, with waves that fade out about a cutoff of 510 eV and end at 561, the one k-point (¼, ¼, ¼) and 0.01 eV of Gaussian smearing. The meta-GGA r²SCAN and the screened hybrid HSE06 each relaxed all the atoms, at a fixed lattice. Each cell is a periodic stack of 200 to 350 atoms or so, and a charge's images are corrected for in a model of layered dielectrics. Each charge has the lowest form that a search found near that site with the charge kept at the defect. Where a level lies outside the stack's gap, one of its charges is only metastable, and may lie several eV over a form that gives its carrier to the bands. A layer's band edges are calculated apart, in the same functional on a k-mesh, and lined up by the potential at its inner atoms. They are the bulk material's, and lack a thin layer's confinement, though a monolayer's are those of the lone sheet. A crystal's have r²SCAN's shift from spin–orbit coupling, which nothing else has, and a glass's lie in the tails of its bands. Against 10 measured levels of dangling bonds at Si and SiC under SiO₂, HSE06 was 0.58 eV off on average (28% of the gap). That failed our check, as it did no better between like cases than predicting no change. On Si its +1/0 levels were on average 0.31 eV too low (28%), and its 0/−1 levels 0.13 eV too high (12%). On SiC those of a C adatom over a second-layer C, which may not be the measured centre, were 2.01 eV too high (62%). Against 46 measured levels of main-group defects in bulk crystals, placed in the middle of such stacks' channels, HSE06 gave a value for 43, and was 0.13 eV off on average (7% of the gap). That missed our marks, but beat predicting no change between like cases. Against 24 measured levels of transition metals placed likewise, HSE06 was 0.18 eV off on average (13% of the gap). That passed our check. Against 9 measured levels in insulators, which are less surely assigned, HSE06 gave a value for 7, and was 0.54 eV off on average (8% of the insulator's calculated gap), mostly too low. That missed our marks, but beat predicting no change between like cases. Against 36 measured valence offsets at insulators, HSE06 was 0.73 eV off on average (36% of their size), mostly too low. That missed our marks, but beat predicting no change between like cases. HSE06's isotropic hyperfine couplings were a median of 22% from 9 measured ones. That missed our marks, but beat predicting no change between like cases."}, {"for": ["75%: interstitial H, in charge +1, 5.4 Å into the amorphous SiO₂ from interface 1, relaxed Si₀.₂₅Ge₀.₇₅(001) under SiO₂; in charge −1, 5.1 Å into the amorphous SiO₂ from interface 1, relaxed Si₀.₂₅Ge₀.₇₅(001) under SiO₂ (started beside O153), from the valence edge of Si₀.₂₅Ge₀.₇₅"], "about": "Plane-wave PAW DFT, with waves that fade out about a cutoff of 510 eV and end at 561, the one k-point (¼, ¼, ¼) and 0.01 eV of Gaussian smearing. The meta-GGA r²SCAN and the screened hybrid HSE06 each relaxed all the atoms, at a fixed lattice. Each cell is a periodic stack of 200 to 350 atoms or so, and a charge's images are corrected for in a model of layered dielectrics. Each charge has the lowest form that a search found near that site with the charge kept at the defect. Where a level lies outside the stack's gap, one of its charges is only metastable, and may lie several eV over a form that gives its carrier to the bands. A layer's band edges are calculated apart, in the same functional on a k-mesh, and lined up by the potential at its inner atoms. They are the bulk material's, and lack a thin layer's confinement, though a monolayer's are those of the lone sheet. A crystal's have r²SCAN's shift from spin–orbit coupling, which nothing else has, and a glass's lie in the tails of its bands. Against 10 measured levels of dangling bonds at Si and SiC under SiO₂, HSE06 was 0.58 eV off on average (28% of the gap). That failed our check, as it did no better between like cases than predicting no change. On Si its +1/0 levels were on average 0.31 eV too low (28%), and its 0/−1 levels 0.13 eV too high (12%). On SiC those of a C adatom over a second-layer C, which may not be the measured centre, were 2.01 eV too high (62%). Against 46 measured levels of main-group defects in bulk crystals, placed in the middle of such stacks' channels, HSE06 gave a value for 43, and was 0.13 eV off on average (7% of the gap). That missed our marks, but beat predicting no change between like cases. Against 24 measured levels of transition metals placed likewise, HSE06 was 0.18 eV off on average (13% of the gap). That passed our check. Against 9 measured levels in insulators, which are less surely assigned, HSE06 gave a value for 7, and was 0.54 eV off on average (8% of the insulator's calculated gap), mostly too low. That missed our marks, but beat predicting no change between like cases. Against 36 measured valence offsets at insulators, HSE06 was 0.73 eV off on average (36% of their size), mostly too low. That missed our marks, but beat predicting no change between like cases. HSE06's isotropic hyperfine couplings were a median of 22% from 9 measured ones. That missed our marks, but beat predicting no change between like cases. On SiO₂ on relaxed Si₀.₂₅Ge₀.₇₅(001): The alloy's order has two planes of pure Ge and two of half Ge in turn, which a trend with depth will follow."}], "members": [{"member": "25%: interstitial H, in charge +1, 5.5 Å into the amorphous SiO₂ from interface 1, relaxed Si₀.₇₅Ge₀.₂₅(001) under SiO₂; in charge −1, 5.1 Å into the amorphous SiO₂ from interface 1, relaxed Si₀.₇₅Ge₀.₂₅(001) under SiO₂ (started beside O153), from the valence edge of Si₀.₇₅Ge₀.₂₅", "HSE06": 0.52, "HISS": 0.72, "TASK": 0.11, "r²SCAN": 0.19}, {"member": "50%: interstitial H, in charge +1, 0.8 Å into the amorphous SiO₂ from interface 2, relaxed Si₀.₅Ge₀.₅(001) under SiO₂; in charge −1, 1.0 Å into the amorphous SiO₂ from interface 2, relaxed Si₀.₅Ge₀.₅(001) under SiO₂ (started beside O153), from the valence edge of Si₀.₅Ge₀.₅", "note": "In charge −1 the atoms ended in different forms in HSE06 and r²SCAN, so part of their difference is one of structure.", "HSE06": 0.58, "HISS": 0.82, "TASK": 0.41, "r²SCAN": 0.33}, {"member": "75%: interstitial H, in charge +1, 5.4 Å into the amorphous SiO₂ from interface 1, relaxed Si₀.₂₅Ge₀.₇₅(001) under SiO₂; in charge −1, 5.1 Å into the amorphous SiO₂ from interface 1, relaxed Si₀.₂₅Ge₀.₇₅(001) under SiO₂ (started beside O153), from the valence edge of Si₀.₂₅Ge₀.₇₅", "HSE06": 0.18, "HISS": 0.36, "TASK": -0.2, "r²SCAN": -0.11}], "agreement": {"margin": 0.05, "HISS against HSE06": {"on_each_member's_sign": {"agree": 3, "disagree": 0}, "on_each_pair's_order": {"agree": 3, "disagree": 0}, "mean_difference": 0.207, "mean_absolute_difference_as_percent_of_the_mean_size": 48.4, "mean_absolute_difference_in_changes_between_members_as_percent_of_their_mean_size": 15.0}, "TASK against HSE06": {"on_each_member's_sign": {"agree": 2, "disagree": 1}, "on_each_pair's_order": {"agree": 3, "disagree": 0}, "mean_difference": -0.32, "mean_absolute_difference_as_percent_of_the_mean_size": 75.0, "mean_absolute_difference_in_changes_between_members_as_percent_of_their_mean_size": 60.0}, "r²SCAN against HSE06": {"on_each_member's_sign": {"agree": 2, "disagree": 1}, "on_each_pair's_order": {"agree": 3, "disagree": 0}, "mean_difference": -0.29, "mean_absolute_difference_as_percent_of_the_mean_size": 68.0, "mean_absolute_difference_in_changes_between_members_as_percent_of_their_mean_size": 20.0}}}, {"quantity": "the level 0/−1, in eV over the valence edge that each member names", "methods_and_checks": [{"for": ["25%: interstitial H, in charge 0, 5.8 Å into the amorphous SiO₂ from interface 2, relaxed Si₀.₇₅Ge₀.₂₅(001) under SiO₂; in charge −1, 5.1 Å into the amorphous SiO₂ from interface 1, relaxed Si₀.₇₅Ge₀.₂₅(001) under SiO₂ (started beside O153), from the valence edge of Si₀.₇₅Ge₀.₂₅"], "about": "Plane-wave PAW DFT, with waves that fade out about a cutoff of 510 eV and end at 561, the one k-point (¼, ¼, ¼) and 0.01 eV of Gaussian smearing. The meta-GGA r²SCAN and the screened hybrid HSE06 each relaxed all the atoms, at a fixed lattice. Each cell is a periodic stack of 200 to 350 atoms or so, and a charge's images are corrected for in a model of layered dielectrics. Each charge has the lowest form that a search found near that site with the charge kept at the defect. Where a level lies outside the stack's gap, one of its charges is only metastable, and may lie several eV over a form that gives its carrier to the bands. A layer's band edges are calculated apart, in the same functional on a k-mesh, and lined up by the potential at its inner atoms. They are the bulk material's, and lack a thin layer's confinement, though a monolayer's are those of the lone sheet. A crystal's have r²SCAN's shift from spin–orbit coupling, which nothing else has, and a glass's lie in the tails of its bands. Against 10 measured levels of dangling bonds at Si and SiC under SiO₂, HSE06 was 0.58 eV off on average (28% of the gap). That failed our check, as it did no better between like cases than predicting no change. On Si its +1/0 levels were on average 0.31 eV too low (28%), and its 0/−1 levels 0.13 eV too high (12%). On SiC those of a C adatom over a second-layer C, which may not be the measured centre, were 2.01 eV too high (62%). Against 46 measured levels of main-group defects in bulk crystals, placed in the middle of such stacks' channels, HSE06 gave a value for 43, and was 0.13 eV off on average (7% of the gap). That missed our marks, but beat predicting no change between like cases. Against 24 measured levels of transition metals placed likewise, HSE06 was 0.18 eV off on average (13% of the gap). That passed our check. Against 9 measured levels in insulators, which are less surely assigned, HSE06 gave a value for 7, and was 0.54 eV off on average (8% of the insulator's calculated gap), mostly too low. That missed our marks, but beat predicting no change between like cases. Against 36 measured valence offsets at insulators, HSE06 was 0.73 eV off on average (36% of their size), mostly too low. That missed our marks, but beat predicting no change between like cases. HSE06's isotropic hyperfine couplings were a median of 22% from 9 measured ones. That missed our marks, but beat predicting no change between like cases. On SiO₂ on relaxed Si₀.₇₅Ge₀.₂₅(001): The alloy's order has two planes of pure Si and two of half Ge in turn, which a trend with depth will follow."}, {"for": ["50%: interstitial H, in charge 0, 1.0 Å into the amorphous SiO₂ from interface 2, relaxed Si₀.₅Ge₀.₅(001) under SiO₂; in charge −1, 1.0 Å into the amorphous SiO₂ from interface 2, relaxed Si₀.₅Ge₀.₅(001) under SiO₂ (started beside O153), from the valence edge of Si₀.₅Ge₀.₅"], "about": "Plane-wave PAW DFT, with waves that fade out about a cutoff of 510 eV and end at 561, the one k-point (¼, ¼, ¼) and 0.01 eV of Gaussian smearing. The meta-GGA r²SCAN and the screened hybrid HSE06 each relaxed all the atoms, at a fixed lattice. Each cell is a periodic stack of 200 to 350 atoms or so, and a charge's images are corrected for in a model of layered dielectrics. Each charge has the lowest form that a search found near that site with the charge kept at the defect. Where a level lies outside the stack's gap, one of its charges is only metastable, and may lie several eV over a form that gives its carrier to the bands. A layer's band edges are calculated apart, in the same functional on a k-mesh, and lined up by the potential at its inner atoms. They are the bulk material's, and lack a thin layer's confinement, though a monolayer's are those of the lone sheet. A crystal's have r²SCAN's shift from spin–orbit coupling, which nothing else has, and a glass's lie in the tails of its bands. Against 10 measured levels of dangling bonds at Si and SiC under SiO₂, HSE06 was 0.58 eV off on average (28% of the gap). That failed our check, as it did no better between like cases than predicting no change. On Si its +1/0 levels were on average 0.31 eV too low (28%), and its 0/−1 levels 0.13 eV too high (12%). On SiC those of a C adatom over a second-layer C, which may not be the measured centre, were 2.01 eV too high (62%). Against 46 measured levels of main-group defects in bulk crystals, placed in the middle of such stacks' channels, HSE06 gave a value for 43, and was 0.13 eV off on average (7% of the gap). That missed our marks, but beat predicting no change between like cases. Against 24 measured levels of transition metals placed likewise, HSE06 was 0.18 eV off on average (13% of the gap). That passed our check. Against 9 measured levels in insulators, which are less surely assigned, HSE06 gave a value for 7, and was 0.54 eV off on average (8% of the insulator's calculated gap), mostly too low. That missed our marks, but beat predicting no change between like cases. Against 36 measured valence offsets at insulators, HSE06 was 0.73 eV off on average (36% of their size), mostly too low. That missed our marks, but beat predicting no change between like cases. HSE06's isotropic hyperfine couplings were a median of 22% from 9 measured ones. That missed our marks, but beat predicting no change between like cases."}, {"for": ["75%: interstitial H, in charge 0, 5.7 Å into the amorphous SiO₂ from interface 2, relaxed Si₀.₂₅Ge₀.₇₅(001) under SiO₂; in charge −1, 5.1 Å into the amorphous SiO₂ from interface 1, relaxed Si₀.₂₅Ge₀.₇₅(001) under SiO₂ (started beside O153), from the valence edge of Si₀.₂₅Ge₀.₇₅"], "about": "Plane-wave PAW DFT, with waves that fade out about a cutoff of 510 eV and end at 561, the one k-point (¼, ¼, ¼) and 0.01 eV of Gaussian smearing. The meta-GGA r²SCAN and the screened hybrid HSE06 each relaxed all the atoms, at a fixed lattice. Each cell is a periodic stack of 200 to 350 atoms or so, and a charge's images are corrected for in a model of layered dielectrics. Each charge has the lowest form that a search found near that site with the charge kept at the defect. Where a level lies outside the stack's gap, one of its charges is only metastable, and may lie several eV over a form that gives its carrier to the bands. A layer's band edges are calculated apart, in the same functional on a k-mesh, and lined up by the potential at its inner atoms. They are the bulk material's, and lack a thin layer's confinement, though a monolayer's are those of the lone sheet. A crystal's have r²SCAN's shift from spin–orbit coupling, which nothing else has, and a glass's lie in the tails of its bands. Against 10 measured levels of dangling bonds at Si and SiC under SiO₂, HSE06 was 0.58 eV off on average (28% of the gap). That failed our check, as it did no better between like cases than predicting no change. On Si its +1/0 levels were on average 0.31 eV too low (28%), and its 0/−1 levels 0.13 eV too high (12%). On SiC those of a C adatom over a second-layer C, which may not be the measured centre, were 2.01 eV too high (62%). Against 46 measured levels of main-group defects in bulk crystals, placed in the middle of such stacks' channels, HSE06 gave a value for 43, and was 0.13 eV off on average (7% of the gap). That missed our marks, but beat predicting no change between like cases. Against 24 measured levels of transition metals placed likewise, HSE06 was 0.18 eV off on average (13% of the gap). That passed our check. Against 9 measured levels in insulators, which are less surely assigned, HSE06 gave a value for 7, and was 0.54 eV off on average (8% of the insulator's calculated gap), mostly too low. That missed our marks, but beat predicting no change between like cases. Against 36 measured valence offsets at insulators, HSE06 was 0.73 eV off on average (36% of their size), mostly too low. That missed our marks, but beat predicting no change between like cases. HSE06's isotropic hyperfine couplings were a median of 22% from 9 measured ones. That missed our marks, but beat predicting no change between like cases. On SiO₂ on relaxed Si₀.₂₅Ge₀.₇₅(001): The alloy's order has two planes of pure Ge and two of half Ge in turn, which a trend with depth will follow."}], "members": [{"member": "25%: interstitial H, in charge 0, 5.8 Å into the amorphous SiO₂ from interface 2, relaxed Si₀.₇₅Ge₀.₂₅(001) under SiO₂; in charge −1, 5.1 Å into the amorphous SiO₂ from interface 1, relaxed Si₀.₇₅Ge₀.₂₅(001) under SiO₂ (started beside O153), from the valence edge of Si₀.₇₅Ge₀.₂₅", "note": "In HSE06 these two charges are never the lowest together.", "HSE06": -0.15, "HISS": 0.14, "TASK": -0.49, "r²SCAN": -0.42}, {"member": "50%: interstitial H, in charge 0, 1.0 Å into the amorphous SiO₂ from interface 2, relaxed Si₀.₅Ge₀.₅(001) under SiO₂; in charge −1, 1.0 Å into the amorphous SiO₂ from interface 2, relaxed Si₀.₅Ge₀.₅(001) under SiO₂ (started beside O153), from the valence edge of Si₀.₅Ge₀.₅", "note": "In HSE06 these two charges are never the lowest together. In charge −1 the atoms ended in different forms in HSE06 and r²SCAN, so part of their difference is one of structure.", "HSE06": 0.57, "HISS": 0.87, "TASK": 0.48, "r²SCAN": 0.32}, {"member": "75%: interstitial H, in charge 0, 5.7 Å into the amorphous SiO₂ from interface 2, relaxed Si₀.₂₅Ge₀.₇₅(001) under SiO₂; in charge −1, 5.1 Å into the amorphous SiO₂ from interface 1, relaxed Si₀.₂₅Ge₀.₇₅(001) under SiO₂ (started beside O153), from the valence edge of Si₀.₂₅Ge₀.₇₅", "note": "In HSE06 these two charges are never the lowest together.", "HSE06": -0.48, "HISS": -0.2, "TASK": -0.82, "r²SCAN": -0.71}], "agreement": {"margin": 0.05, "HISS against HSE06": {"on_each_member's_sign": {"agree": 2, "disagree": 1}, "on_each_pair's_order": {"agree": 3, "disagree": 0}, "mean_difference": 0.29, "mean_absolute_difference_as_percent_of_the_mean_size": 72.5, "mean_absolute_difference_in_changes_between_members_as_percent_of_their_mean_size": 1.9}, "TASK against HSE06": {"on_each_member's_sign": {"agree": 3, "disagree": 0}, "on_each_pair's_order": {"agree": 3, "disagree": 0}, "mean_difference": -0.257, "mean_absolute_difference_as_percent_of_the_mean_size": 64.2, "mean_absolute_difference_in_changes_between_members_as_percent_of_their_mean_size": 23.8}, "r²SCAN against HSE06": {"on_each_member's_sign": {"agree": 3, "disagree": 0}, "on_each_pair's_order": {"agree": 3, "disagree": 0}, "mean_difference": -0.25, "mean_absolute_difference_as_percent_of_the_mean_size": 62.5, "mean_absolute_difference_in_changes_between_members_as_percent_of_their_mean_size": 3.8}}}]}